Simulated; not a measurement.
{"property": "energy of a planar fault in a random alloy", "host": "ZnSe", "host_structure": "zinc-blende", "alloy": "Zn(1−x)Mg(x)Se at x = 0.333", "fault": "intrinsic stacking fault on (1 1 1)", "series": ["The intrinsic stacking fault on (1 1 1) in zinc-blende Zn(1−x)Mg(x)Se"], "definition": "The energy is the excess over the same cell before it slips, for each unit of area. It's the mean over six planes, each slipped in turn in its three directions, with no atoms changing places, and so with no segregation. The alloy is taken as random, in the host's structure, and needn't be stable so.", "method": "r²SCAN, with plane waves and PAW, in a leaning periodic cell of 144 atoms with no vacuum, and one fault in its 20 Å. The cell is a special quasirandom one of our own making, with as many guests in each plane, annealed so that their pairs, and the changes in those on slipping, are near a random alloy's. Its volume and atoms were relaxed. After each slip the atoms and the cell's height relaxed again. The plane waves faded out smoothly about a cutoff of 450 eV, with Gaussian smearing of 0.02 eV, and energies are taken to zero width. It was relaxed on 2×2×1 k-points, and its energy is on 3×3×1. The DFT code's search for lower electronic states ran on each final structure, and included magnetic ones. HSE06 and PBEsol repeated every slip as single points on r²SCAN's structures, at 300 and 300 eV. The structures were scaled by 0.994 for PBEsol, which brings the pure host to that functional's own volume. HSE06 took the coarser mesh, and its energies add r²SCAN's change from that to the finer one. There is no spin–orbit coupling, and no vibration or temperature. r²SCAN took 3 such cells, from different seeds, and the energy is their mean. The other methods took the first alone, and add r²SCAN's change from that to the mean. The details below are the first's.", "known_errors": "The changes from the pure host missed their check against six measured alloys, of Cu, Ag, Ni and Ge. All fell, as measured, but five fell too far, and the median error was 91% (19 mJ/m²). In Cu that can take the energy below zero, where the measured ones stay positive. The one semiconductor was GeSi, whose measured change is within its own error. Real alloys needn't be random. Denser k-meshes moved three metallic alloys' energies by about 2 mJ/m² or less, which is up to a third of a small one. Six pure metals in this short cell were within 3 mJ/m² of their own records, which is 16% for Ag. Dilute cells from different seeds can be alike, and then understate the error.", "fault_energy_mJ_per_m2": {"r2SCAN": 3.0, "HSE06": 0.2, "PBEsol": 2.0}, "agreement": "Every method is within 3 of zero.", "by_cell_r2SCAN_mJ_per_m2": [3.0, 3.3, 2.6], "by_slip_mJ_per_m2": {"r2SCAN": [4.0, 2.0, 1.5, 2.1, 3.0, 2.0, 4.5, 2.3, 2.3, 3.8, 3.0, 3.8, 3.4, 3.4, 3.1, 2.4, 3.2, 3.8], "HSE06": [1.0, -0.3, -1.1, -0.3, 0.2, -0.4, 1.3, -0.1, -0.4, 0.7, 0.1, 0.9, 0.6, 0.6, 0.2, -0.2, 0.5, 0.8], "PBEsol": [3.3, 1.2, 0.2, 0.9, 1.8, 0.8, 3.6, 1.4, 1.2, 2.9, 2.0, 3.1, 2.7, 2.6, 2.2, 1.6, 2.6, 3.0]}, "standard_deviation_of_single_slips_r2SCAN_mJ_per_m2": 0.8, "at_the_fault_r2SCAN": {"on_the_coarser_mesh_mJ_per_m2": 3.0, "expansion_along_the_normal_ang": 0.007, "bonds_across_a_plane": {"Mg–Se": {"count": 12.0, "mean_ang": 2.559}, "Se–Zn": {"count": 24.0, "mean_ang": 2.465}}}, "before_the_slip_r2SCAN": {"a_ang": 5.761, "a_over_the_host's": 1.0167, "bonds_in_the_cell": {"Mg–Se": {"count": 96.0, "mean_ang": 2.557}, "Se–Zn": {"count": 192.0, "mean_ang": 2.465}}, "mean_bader_charges_e": {"Mg": 1.65, "Zn": 0.84, "Se": -1.11}, "cell_ang": [[12.221, -7.056, 0.0], [0.0, 14.112, 0.0], [0.0, 0.0, 19.957]], "atoms_ang": ["Mg 2.103 1.205 0.362", "Zn 4.076 4.710 0.446", "Zn 6.136 1.181 0.437", "Zn 8.085 4.673 0.480", "Zn 10.173 1.179 0.430", "Mg -0.016 11.725 0.424", "Zn 2.037 8.252 0.439", "Zn 4.144 -2.388 0.391", "Zn 6.056 8.195 0.436", "Mg 8.163 -2.312 0.390", "Mg 10.159 -5.907 0.398", "Zn 0.010 4.764 0.372", "Se 2.130 1.238 2.917", "Se 4.120 4.678 2.902", "Se 6.147 1.159 2.909", "Se 8.138 4.664 2.938", "Se 10.166 1.175 2.909", "Se -0.063 11.725 2.977", "Se 2.014 8.358 2.898", "Se 4.176 -2.369 2.862", "Se 6.041 8.171 2.899", "Se 8.170 -2.313 2.944", "Se 10.167 -5.988 2.946", "Se -0.084 4.745 2.837", "Zn 4.162 2.365 3.729", "Zn 6.126 5.839 3.722", "Zn 8.149 2.333 3.754", "Zn 10.146 5.816 3.781", "Zn -0.055 9.398 3.758", "Mg 2.066 -1.180 3.732", "Zn 4.088 9.432 3.705", "Zn 6.154 -1.170 3.727", "Mg 8.116 -4.729 3.800", "Zn 10.168 -1.140 3.746", "Mg -0.013 2.353 3.764", "Mg 2.013 5.928 3.689", "Se 4.152 2.427 6.191", "Se 6.194 5.829 6.189", "Se 8.152 2.322 6.232", "Se 10.172 5.834 6.241", "Se -0.087 9.364 6.225", "Se 1.983 -1.105 6.269", "Se 4.136 9.473 6.175", "Se 6.191 -1.208 6.187", "Se 8.150 -4.738 6.359", "Se 10.157 -1.199 6.220", "Se -0.091 2.328 6.323", "Se 1.944 5.957 6.233", "Zn -0.067 -0.017 7.071", "Mg 2.023 3.561 7.081", "Mg 4.129 0.025 7.063", "Zn 6.169 3.526 7.070", "Zn 8.161 -0.010 7.051", "Zn 10.150 3.504 7.060", "Zn -0.093 7.050 7.065", "Mg 2.007 10.595 7.078", "Mg 4.108 7.055 7.032", "Zn 6.141 -3.508 7.059", "Zn 8.173 7.004 7.062", "Zn 10.145 -3.506 7.115", "Se -0.004 -0.068 9.523", "Se 2.032 3.611 9.627", "Se 4.146 0.006 9.612", "Se 6.114 3.507 9.558", "Se 8.120 0.019 9.530", "Se 10.176 3.504 9.531", "Se -0.104 7.038 9.529", "Se 2.051 10.636 9.639", "Se 4.086 6.978 9.581", "Se 6.104 -3.462 9.522", "Se 8.163 6.942 9.513", "Se 10.156 -3.442 9.575", "Mg 2.037 1.188 10.423", "Zn 4.102 4.673 10.433", "Zn 6.136 1.189 10.414", "Zn 8.152 4.643 10.381", "Zn 10.130 1.177 10.340", "Zn -0.034 11.739 10.369", "Mg 2.006 8.192 10.407", "Zn 4.105 -2.314 10.397", "Mg 6.147 8.227 10.388", "Zn 8.112 -2.299 10.368", "Mg 10.175 -5.877 10.398", "Zn -0.025 4.734 10.398", "Se 2.026 1.261 12.967", "Se 4.103 4.684 12.904", "Se 6.089 1.188 12.887", "Se 8.156 4.697 12.858", "Se 10.098 1.204 12.800", "Se -0.071 11.801 12.830", "Se 2.048 8.135 12.946", "Se 4.130 -2.313 12.851", "Se 6.218 8.180 12.940", "Se 8.073 -2.382 12.840", "Se 10.192 -5.846 12.967", "Se 0.034 4.676 12.864", "Zn 4.077 2.361 13.744", "Zn 6.137 5.840 13.686", "Zn 8.110 2.360 13.657", "Zn 10.159 5.907 13.691", "Mg -0.029 9.399 13.727", "Mg 2.030 -1.158 13.742", "Mg 4.125 9.400 13.737", "Zn 6.121 -1.151 13.708", "Zn 8.168 -4.677 13.749", "Mg 10.157 -1.179 13.713", "Zn -0.002 2.381 13.761", "Zn 2.048 5.803 13.721", "Se 3.985 2.292 16.212", "Se 6.104 5.858 16.138", "Se 8.153 2.282 16.116", "Se 10.256 5.907 16.152", "Se 0.104 9.370 16.290", "Se 2.057 -1.192 16.303", "Se 4.105 9.491 16.282", "Se 6.126 -1.156 16.193", "Se 8.165 -4.579 16.210", "Se 10.196 -1.145 16.282", "Se -0.015 2.364 16.223", "Se 1.963 5.823 16.187", "Zn 0.030 0.020 17.004", "Zn 2.002 3.520 17.036", "Zn 4.100 -0.029 17.048", "Mg 6.092 3.474 17.045", "Zn 8.146 0.001 17.027", "Mg 10.199 3.502 17.044", "Zn 0.012 7.042 17.090", "Zn 2.083 10.596 17.113", "Mg 4.040 7.054 17.058", "Zn 6.128 -3.471 17.055", "Mg 8.153 7.093 17.013", "Zn 10.214 -3.484 17.039", "Se 0.021 -0.008 19.460", "Se 2.046 3.633 19.504", "Se 4.190 -0.057 19.514", "Se 6.076 3.515 19.616", "Se 8.152 0.094 19.495", "Se 10.082 3.502 19.595", "Se 0.003 7.107 19.562", "Se 2.115 10.561 19.563", "Se 4.036 7.039 19.624", "Se 6.108 -3.599 19.519", "Se 8.044 6.989 19.579", "Se 10.257 -3.494 19.490"]}, "run_times": ["r²SCAN relaxation of the perfect crystal, in the DFT code (2 atoms): 9 s on 8 vCPUs (AMD EPYC).", "r²SCAN relaxation and single point of the perfect alloy, in the DFT code, 3 runs (144 atoms): 766 to 1,078 s each on 16 vCPUs (AMD EPYC, AMD EPYC 9755, Intel Xeon).", "r²SCAN relaxation and single point of the alloy, slipped on one plane, in the DFT code, 54 runs (144 atoms): 481 to 3,330 s each on 16 vCPUs (AMD EPYC, AMD EPYC 9755, Intel Xeon, Intel Xeon 6975P-C, Intel Xeon Platinum 8488C).", "HSE06 single points on r²SCAN's structures, in the DFT code (144 atoms): 275 s on one H100.", "PBEsol search for the perfect crystal's volume, in the DFT code (2 atoms): 4 s on 8 vCPUs (AMD EPYC).", "PBEsol single points on r²SCAN's structures, in the DFT code, 19 runs (144 atoms): 158 to 469 s each on 16 vCPUs (AMD EPYC, AMD EPYC 9755, Intel Xeon, Intel Xeon 6975P-C)."]}